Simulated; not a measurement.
{"formula": "CuMg2GaSe4", "space_group": "I-42m", "property": "point defect", "of": {"defect": "Mn on Mg's site"}, "method": {"name": "DD-RSH-CAM supercell at one k-point, with the atoms held where r²SCAN left them after a search in PBEsol, and corrected for its size", "program": "VASP 6.6.1, with our DFT code for the band gap and the permittivities, and pydefect 0.10.1 for the correction", "known_error": "Only four levels of V to Ni in semiconductors were checked, which were 0.5 eV from measured ones on average and up to 1.2."}, "notes": ["Charges from +3 to −3 were calculated, in a supercell of 48 atoms whose images lie 10.8 Å apart. There, at one mean-value k-point, away from Γ, VASP relaxed 38 defect structures with PBEsol, and then, with r²SCAN, the best at each charge that the defect held. A relaxation stops, often at its first step in the second functional, once it is predicted to gain under 4 meV more in the first or 8 meV in the second, and that gain is counted. One that runs out of steps may have up to 50 meV left. The size correction (after Kumagai and Oba) uses a static permittivity of 8.4 to 8.6 by axis.", "Only the nearest neighbours are listed, so longer bonds may be left out.", "The remaining notes are on the crystal's structure and ground state.", "r²SCAN puts Cu's and Ag's filled d levels too high, so such a compound's gap is typically 0.6 to 1.1 eV too narrow, and can close."], "caution": "Some of these results are doubtful; see the notes after them.", "structure": {"cell": {"a": 5.779, "c": 11.509}, "sites": [["Cu", "2a", 0, 0, 0], ["Mg", "4d", 0, 0.5, 0.25], ["Ga", "2b", 0, 0, 0.5], ["Se", "8i", 0.2481, 0.2481, 0.3837]], "relaxed_in": "r²SCAN", "starting_structure": "a calculated one, made by putting other elements into a structure from the Materials Project or the Crystallography Open Database and relaxing it with the learned potential PET-OMat"}, "values": {"host_band_gap_eV": 3.05, "stable_charges": null, "transition_levels": [{"charges": "+3/0", "above_valence_band_eV": null, "below_conduction_band_eV": null}]}, "ground_state": {"method": "r²SCAN", "program": "our DFT code", "energy_above_hull_meV_per_atom": 30, "magnetic_order": "none"}, "notes_on_the_results": {"notes": ["VASP then ran DD-RSH-CAM on seven of the defect's structures and on the perfect cell, with the atoms held. Those are the states that were stable in r²SCAN or might become so, with any other spin that lay lowest in PBEsol but that neither of the two could hold, and the hybrid hasn't tested any other charge. The valence-band top is the perfect cell's highest level, moved by r²SCAN's step from its k-point to the true top, and the gap of 3.0 eV is DD-RSH-CAM's by our DFT code. DD-RSH-CAM's share of exact exchange falls from 100% at short range to 16% at long range, which is the inverse of the crystal's electronic permittivity, and is half way between at 0.4 Å. In our tests DD-RSH-CAM gives Cu₂O its measured gap, but makes those of CuCl, CuBr and CuI 0.5 to 0.8 eV too wide.", "As the Fermi level rises through the gap, the defect's charge seems to go from +3 to 0. (+3/0) isn't settled, and came out 0.94 eV above the valence-band top and 2.11 eV below the conduction-band bottom. It takes more than one electron at once (negative U), and there the charge +2 lies 0.32 eV higher and +1 lies 0.02 eV higher. No negative state was found to be stable in the gap.", "Counting from the valence-band top, the study from r²SCAN's energies, in HSE06's gap of 2.2 eV, has no level in the gap.", "At a charge of +3, with four unpaired electrons and 61% of the atoms' spin on one Mn, it has 4 Se at 2.43 Å, where Mg had 4 Se at 2.56 Å. At a charge of 0, with five unpaired electrons and 99% of the atoms' spin on one Mn, it has 4 Se at 2.54 Å, where Mg had 4 Se at 2.56 Å.", "At a charge of +3, DD-RSH-CAM leaves a force of 1.6 eV/Å, net of any in the perfect cell, on an atom, so that state might gain up to some tenths of an eV by relaxing.", "Where Mn has a partly filled d or f shell, its levels are less sure, since its structures and spins come from semilocal functionals, and a hybrid too can misplace such a shell. At a charge of +3 the host's own atoms have taken moments in the hybrid, which the runs without spin lack. That can make it far too stable, so these levels and energies can't be trusted."]}, "run_times": {"this_property": ["Our DFT code, r²SCAN DFPT permittivity and Born charges with their ground state (8 atoms, 147 k-points, further k-points of its own for the field's response): 74 s on 4 vCPUs (AMD EPYC 9R45).", "Our DFT code, RPA@r²SCAN dielectric matrix at one q-point with its ground state (8 atoms, 4 k-points, 802 empty bands, 150 eV screening cutoff): 15 s on 16 vCPUs (AMD EPYC).", "Our DFT code, DD-RSH-CAM single point (8 atoms, 75 k-points): 42 s on 16 vCPUs (AMD EPYC).", "Our DFT code, DD-RSH-CAM's screened stand-in single point with band energies (8 atoms, 75 k-points, bands at 2 k-points): 60 s on 16 vCPUs (AMD EPYC).", "Our DFT code, r²SCAN single point (8 atoms, 75 k-points): 12 s on 4 vCPUs (Intel Xeon Platinum 8488C).", "Our DFT code, HSE06 single point with band energies (8 atoms, 75 k-points, bands at 2 k-points): 62 s on 16 vCPUs (AMD EPYC).", "Our DFT code, r²SCAN single point with band energies (8 atoms, 5×5×5 k-mesh, bands at 4 k-points): 7 s on 4 vCPUs (Intel Xeon 6975P-C).", "Our DFT code, r²SCAN DFPT Γ-point phonons, permittivity and Born charges with their ground state (8 atoms, 147 k-points, further k-points of its own for the field's response): 2.2 min on 4 vCPUs (Intel Xeon 6975P-C).", "pydefect, finite-size charge corrections, 48 runs: 2 to 3 s each on 4 vCPUs (AMD EPYC), summing to 1.8 min.", "Its runs, timed or not, include those on the perfect crystal, and the semilocal search for the defect's structures."]}}